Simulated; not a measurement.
{"formula": "La2Pd3PtAl2", "space_group": "P3m1", "property": "orbital make-up of the electronic states", "method": {"name": "r²SCAN, with Löwdin's projections of the states", "program": "our DFT code", "known_error": "In our tests on 61 crystals, our DFT code and VASP agreed within 0.05 eV on a centre and 1 point on a share nine times in ten, but another choice of orbitals often changes a share by 10 to 60% of itself, and typically moves a centre by 0.1 eV, or by 0.3 for an early metal's d and 0.7 for a metal's p."}, "notes": ["Our DFT code projects the states on free atoms' orbitals, made orthogonal by Löwdin's method, and our own script averages over energy, so counts and shares are approximate.", "A shell's centre is the mean energy of the middle 80% of its filled states, over all its element's atoms, and its marks are the means around their 10% and 90% points. Its count includes its share of the bonds, so a formally empty shell has one too.", "Energies are from the Fermi level, and states are counted down to −12 eV, or −17 for La 5d and Al 3p. A shell may have gaps between its marks, so its centre is a mean and needn't be a level. Weight in a distant band can pull a mark far out, and the centre too.", "Densities of states are of both spins, and are converged to about 5%, except beside narrow peaks and in dips. Those at the Fermi level are averaged over about 0.1 eV, so beside a steep edge they take in its tail.", "The rest of the states lies in shells that aren't named, such as most elements' outer s, or in no orbital, as between the atoms. Most metals' empty p shells aren't projected on, so their neighbours' counts and shares take in part of that weight.", "The d shell of La is wide enough to take in part of the neighbours' states, so its weight in the filled states and at the Fermi level can be too high.", "The f shell of La is empty in the free atom, so its count is mixed in from other states, and its weight in the filled states and at the Fermi level depends much on the projection.", "These states are calculated without spin–orbit coupling, which would split Pt 5d."], "structure": {"cell": {"a": 4.395, "c": 9.952}, "sites": [["La", "1a", 0, 0, 0], ["La", "1b", "1/3", "2/3", 0.4942], ["Pd", "1a", 0, 0, 0.3172], ["Pd", "1a", 0, 0, 0.6808], ["Pd", "1b", "1/3", "2/3", 0.8048], ["Pt", "1b", "1/3", "2/3", 0.1828], ["Al", "1c", "2/3", "1/3", 0.2404], ["Al", "1c", "2/3", "1/3", 0.7454]], "relaxed_in": "r²SCAN", "starting_structure": "a calculated one from the Open Quantum Materials Database"}, "values": {"filled_shells": {"La 5d": {"electrons_per_atom": 2.0, "centre_eV": -2.63, "lower_mark_eV": -5.7, "upper_mark_eV": -0.4}, "La 4f": {"electrons_per_atom": 0.2, "centre_eV": -2.38, "lower_mark_eV": -4.7, "upper_mark_eV": -0.3}, "Pd 4d": {"electrons_per_atom": 9.3, "centre_eV": -3.48, "lower_mark_eV": -4.9, "upper_mark_eV": -2.3}, "Pt 5d": {"electrons_per_atom": 9.0, "centre_eV": -3.68, "lower_mark_eV": -5.1, "upper_mark_eV": -2.3}, "Al 3p": {"electrons_per_atom": 2.0, "centre_eV": -3.01, "lower_mark_eV": -5.4, "upper_mark_eV": -0.4}}, "states_at_the_fermi_level_per_eV_per_atom": 0.49, "mean_states_per_eV_per_atom_in_ranges_from_the_fermi_level": {"−1.5 to 0 eV": 0.41, "−0.3 to 0 eV": 0.4, "0 to 0.3 eV": 0.59, "0 to 1.5 eV": 0.62}, "shares_at_the_fermi_level_percent": {"Al 3p": 31, "La 5d": 31, "Pd 4d": 11, "La 4f": 5, "Pt 5d": 4, "the rest": 19}, "states_at_the_fermi_level_per_eV_per_atom_of_its_element": {"La 5d": 0.6, "La 4f": 0.091, "Pd 4d": 0.14, "Pt 5d": 0.16, "Al 3p": 0.61}}, "ground_state": {"method": "r²SCAN", "program": "our DFT code", "energy_above_hull_meV_per_atom": 17, "magnetic_order": "none"}, "notes_on_the_results": {"notes": ["Within 1.5 eV of the Fermi level the density of states, per eV and atom and averaged over about 0.1 eV, is highest (0.93) at +0.75 eV. It stays above half of that from −0.03 to +1.18 eV. Within 1.5 eV of the Fermi level it is lowest (0.26) at +1.45 eV."]}, "run_times": {"this_property": ["Our DFT code, r²SCAN single point with density of states (8 atoms, 324 k-points, 2,023-point k-mesh for the density of states): 31 s on 16 vCPUs (AMD EPYC)."]}}